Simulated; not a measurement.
{"formula": "YMgCuP2", "space_group": "P3m1", "property": "infrared spectrum", "method": {"name": "r²SCAN, from the harmonic vibrations at Γ and the Born charges", "program": "dft", "known_error": "In our tests of r²SCAN on 200 measured infrared and Raman lines of 41 crystals, half of the frequencies were within 1.6% and nine in ten within 7%, soft ones worst, but no intensity was compared with a measurement."}, "notes": ["By symmetry, the optical modes are 4A1 + 4E, seen in both Raman and infrared spectra.", "Only a few kinds of bond are examined in naming a mode's motion, so it may also stretch others.", "The lines are at their harmonic, transverse frequencies. Stability away from Γ wasn't calculated. Intensities are areas, averaged over directions and for a mole of the formula as it's written. A relative one has the largest as 100. Brackets give the direction of the field that is absorbed. Only the main shares of the kinetic energy are given."], "caution": "Some of these results are doubtful; see the notes after them.", "values": {"infrared_active_lines": 8, "strongest_line_cm-1": 342, "its_intensity_km_per_mol": 824, "total_intensity_km_per_mol": 2854, "highest_polar_longitudinal_frequency_cm-1": 407, "lines": [{"frequency_cm-1": 93, "symmetry": "A1 (∥ c)", "relative_intensity": 9, "raman_active": true, "kinetic_energy": "Cu 70%, P 20%", "motion": "stretches Cu–P"}, {"frequency_cm-1": 118, "symmetry": "E (⊥ c)", "relative_intensity": 5, "raman_active": true, "kinetic_energy": "Cu 63%, Y 17%"}, {"frequency_cm-1": 151, "symmetry": "E (⊥ c)", "relative_intensity": 18, "raman_active": true, "kinetic_energy": "Y 38%, Mg 34%, P 27%"}, {"frequency_cm-1": 229, "symmetry": "A1 (∥ c)", "relative_intensity": 59, "raman_active": true, "kinetic_energy": "Y 51%, P 44%"}, {"frequency_cm-1": 264, "symmetry": "E (⊥ c)", "relative_intensity": 93, "raman_active": true, "kinetic_energy": "P 83%", "motion": "stretches Cu–P"}, {"frequency_cm-1": 288, "symmetry": "A1 (∥ c)", "relative_intensity": 10, "raman_active": true, "kinetic_energy": "P 63%, Mg 32%"}, {"frequency_cm-1": 342, "symmetry": "E (⊥ c)", "relative_intensity": 100, "raman_active": true, "kinetic_energy": "P 53%, Mg 47%", "motion": "stretches Mg–P"}, {"frequency_cm-1": 374, "symmetry": "A1 (∥ c)", "relative_intensity": 53, "raman_active": true, "kinetic_energy": "Mg 52%, P 48%", "motion": "stretches Mg–P"}]}, "structure": {"cell": {"a": 4.022, "c": 6.752}, "sites": [["Y", "1a", 0, 0, 0], ["Mg", "1b", "1/3", "2/3", 0.3996], ["Cu", "1c", "2/3", "1/3", 0.6759], ["P", "1b", "1/3", "2/3", 0.767], ["P", "1c", "2/3", "1/3", 0.2575]], "relaxed_in": "r²SCAN", "starting_structure": "a calculated one, made by putting other elements into a structure from the Materials Project or the Crystallography Open Database and relaxing it with the learned potential PET-OMat"}, "ground_state": {"method": "r²SCAN", "program": "dft", "energy_above_hull_meV_per_atom": 0, "magnetic_order": "none"}, "notes_on_the_results": {"notes": ["The second strongest line, at 264 cm⁻¹, is 93% as strong as the strongest, so a small error could make them change places.", "The Born charges, as means over directions and each element's atoms, are 3.75 for Y, 2.06 for Mg, 0.42 for Cu and −3.12 for P. A line's dipole needn't follow from the mean Born charges, since their principal values run from 0.19 to 0.86 for Cu.", "The remaining notes are on the crystal's structure and ground state.", "In r²SCAN, a gap as narrow as this crystal's is often half the real one, or less."]}, "run_times": {"this_property": ["r²SCAN DFPT Γ-point phonons, permittivity and Born charges with their ground state (5 atoms, 288 k-points, 1,125-point k-mesh for the density and further k-points of its own for the field's response): 37 s on 16 vCPUs (AMD EPYC)."]}}